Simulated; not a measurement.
{"formula": "Li3AlF6", "space_group": "Pna2_1", "property": "Raman spectrum", "method": {"name": "harmonic modes at Γ, from force constants, Born charges and Raman tensors by perturbation theory in r²SCAN, with Placzek's formula for a powder's areas at 532 nm and 300 K, off resonance", "program": "The DFT code, with our own scripts for the modes, their symmetries and their areas", "known_error": "In our tests on 40 insulators, half of 110 measured Raman lines were met within 1.4%, and nine in ten within 7%; the line of largest area was the one that is measured strongest in 8 of 10 crystals (whose spectra we took from memory), and no efficiency was set against a measured one."}, "notes": ["Strongest means of largest area. Widths aren't calculated, and a narrow line may stand taller.", "Only a few kinds of bond are examined in naming a mode's motion, so it may also stretch others.", "Stability away from Γ wasn't calculated.", "The remaining notes are on the crystal's structure and ground state.", "The gap of a halide in r²SCAN is typically 25 to 35% too narrow, by our tests."], "structure": {"cell": {"a": 9.433, "b": 8.188, "c": 4.853}, "sites": [["Li", "4a", 0.1041, 0.0474, 0], ["Li", "4a", 0.1253, 0.6452, 0.4892], ["Li", "4a", 0.1464, 0.4517, 0.994], ["Al", "4a", 0.1285, 0.2597, 0.496], ["F", "4a", 0.0127, 0.4101, 0.6645], ["F", "4a", 0.0241, 0.257, 0.1847], ["F", "4a", 0.0279, 0.0971, 0.6445], ["F", "4a", 0.2255, 0.4334, 0.356], ["F", "4a", 0.237, 0.2659, 0.8009], ["F", "4a", 0.2458, 0.1173, 0.3221]], "relaxed_in": "r²SCAN", "starting_structure": "a calculated one from the Materials Project"}, "values": {"lines_allowed_by_symmetry": 117, "strongest_line_cm-1": 560, "strongest_line_percent_of_area": 61, "strongest_line_efficiency_1e-9_per_cm_per_sr": 5.7, "total_efficiency_1e-9_per_cm_per_sr": 9.3, "lines": [{"frequency_cm-1": 85, "symmetry": "A1", "area_percent_of_strongest": "<1", "kinetic_energy_and_motion": "F 83%; shifts AlF₆ groups"}, {"frequency_cm-1": 86, "symmetry": "B2", "area_percent_of_strongest": "<1", "kinetic_energy_and_motion": "F 93%; turns AlF₆ groups"}, {"frequency_cm-1": 98, "symmetry": "A2", "area_percent_of_strongest": "<1", "kinetic_energy_and_motion": "F 76%; shifts AlF₆ groups"}, {"frequency_cm-1": 101, "symmetry": "B2", "area_percent_of_strongest": "<1", "kinetic_energy_and_motion": "F 74%; shifts AlF₆ groups"}, {"frequency_cm-1": 108, "symmetry": "B1", "area_percent_of_strongest": "<1", "kinetic_energy_and_motion": "F 86%"}, {"frequency_cm-1": 112, "symmetry": "A1", "area_percent_of_strongest": "<1", "kinetic_energy_and_motion": "F 72%; shifts AlF₆ groups"}, {"frequency_cm-1": 122, "symmetry": "A2", "area_percent_of_strongest": "<1", "kinetic_energy_and_motion": "F 85%; turns AlF₆ groups"}, {"frequency_cm-1": 132, "symmetry": "B1", "area_percent_of_strongest": "<1", "kinetic_energy_and_motion": "F 77%, Al 16%; shifts AlF₆ groups"}, {"frequency_cm-1": 138, "symmetry": "A1", "area_percent_of_strongest": 5, "kinetic_energy_and_motion": "F 89%; turns AlF₆ groups"}, {"frequency_cm-1": 142, "symmetry": "A2", "area_percent_of_strongest": "<1", "kinetic_energy_and_motion": "F 77%, Al 17%; shifts AlF₆ groups"}, {"frequency_cm-1": 147, "symmetry": "A1", "area_percent_of_strongest": "<1", "kinetic_energy_and_motion": "F 82%"}, {"frequency_cm-1": 150, "symmetry": "B2", "area_percent_of_strongest": "<1", "kinetic_energy_and_motion": "F 71%, Al 24%; shifts AlF₆ groups"}, {"frequency_cm-1": 160, "symmetry": "B1", "area_percent_of_strongest": "<1", "kinetic_energy_and_motion": "F 86%; turns AlF₆ groups"}, {"frequency_cm-1": 173, "symmetry": "B2", "area_percent_of_strongest": "<1", "kinetic_energy_and_motion": "F 84%; turns AlF₆ groups"}, {"frequency_cm-1": 175, "symmetry": "B1", "area_percent_of_strongest": "<1", "kinetic_energy_and_motion": "F 75%, Li 19%"}, {"frequency_cm-1": 176, "symmetry": "A2", "area_percent_of_strongest": "<1", "kinetic_energy_and_motion": "F 90%; turns AlF₆ groups"}, {"frequency_cm-1": 183, "symmetry": "A2", "area_percent_of_strongest": "<1", "kinetic_energy_and_motion": "F 88%; turns AlF₆ groups"}, {"frequency_cm-1": 187, "symmetry": "A1", "area_percent_of_strongest": 3, "kinetic_energy_and_motion": "F 84%; turns AlF₆ groups"}, {"frequency_cm-1": 190, "symmetry": "B1", "area_percent_of_strongest": "<1", "kinetic_energy_and_motion": "F 94%; turns AlF₆ groups"}, {"frequency_cm-1": 194, "symmetry": "A2", "area_percent_of_strongest": "<1", "kinetic_energy_and_motion": "F 75%"}, {"frequency_cm-1": 206, "symmetry": "A2", "area_percent_of_strongest": "<1", "kinetic_energy_and_motion": "F 76%, Li 19%; bends AlF₆ groups"}, {"frequency_cm-1": 208, "symmetry": "B2", "area_percent_of_strongest": "<1", "kinetic_energy_and_motion": "F 93%; bends AlF₆ groups"}, {"frequency_cm-1": 211, "symmetry": "B1", "area_percent_of_strongest": "<1", "kinetic_energy_and_motion": "F 67%, Li 33%"}, {"frequency_cm-1": 214, "symmetry": "A1", "area_percent_of_strongest": "<1", "kinetic_energy_and_motion": "F 90%; bends AlF₆ groups"}, {"frequency_cm-1": 217, "symmetry": "A2", "area_percent_of_strongest": "<1", "kinetic_energy_and_motion": "F 91%; bends AlF₆ groups"}, {"frequency_cm-1": 221, "symmetry": "A1", "area_percent_of_strongest": "<1", "kinetic_energy_and_motion": "Li 58%, F 40%"}, {"frequency_cm-1": 224, "symmetry": "B2", "area_percent_of_strongest": "<1", "kinetic_energy_and_motion": "F 92%; turns AlF₆ groups"}, {"frequency_cm-1": 227, "symmetry": "B1", "area_percent_of_strongest": "<1", "kinetic_energy_and_motion": "F 69%, Li 30%; bends AlF₆ groups"}, {"frequency_cm-1": 235, "symmetry": "A1", "area_percent_of_strongest": "<1", "kinetic_energy_and_motion": "F 61%, Li 39%"}, {"frequency_cm-1": 242, "symmetry": "B1", "area_percent_of_strongest": "<1", "kinetic_energy_and_motion": "F 73%, Li 24%; bends AlF₆ groups"}, {"frequency_cm-1": 246, "symmetry": "B2", "area_percent_of_strongest": "<1", "kinetic_energy_and_motion": "F 55%, Li 44%"}, {"frequency_cm-1": 253, "symmetry": "A2", "area_percent_of_strongest": "<1", "kinetic_energy_and_motion": "Li 51%, F 48%"}, {"frequency_cm-1": 253, "symmetry": "B2", "area_percent_of_strongest": 2, "kinetic_energy_and_motion": "F 57%, Li 43%"}, {"frequency_cm-1": 255, "symmetry": "A2", "area_percent_of_strongest": "<1", "kinetic_energy_and_motion": "Li 56%, F 42%"}, {"frequency_cm-1": 257, "symmetry": "B1", "area_percent_of_strongest": "<1", "kinetic_energy_and_motion": "Li 79%, F 20%"}, {"frequency_cm-1": 266, "symmetry": "A1", "area_percent_of_strongest": "<1", "kinetic_energy_and_motion": "Li 49%, F 47%"}, {"frequency_cm-1": 272, "symmetry": "B2", "area_percent_of_strongest": "<1", "kinetic_energy_and_motion": "Li 60%, F 38%"}, {"frequency_cm-1": 276, "symmetry": "A2", "area_percent_of_strongest": "<1", "kinetic_energy_and_motion": "Li 53%, F 40%"}, {"frequency_cm-1": 278, "symmetry": "A2", "area_percent_of_strongest": 1, "kinetic_energy_and_motion": "F 49%, Li 47%"}, {"frequency_cm-1": 281, "symmetry": "B2", "area_percent_of_strongest": "<1", "kinetic_energy_and_motion": "Li 74%, F 23%"}, {"frequency_cm-1": 281, "symmetry": "B1", "area_percent_of_strongest": "<1", "kinetic_energy_and_motion": "F 55%, Li 41%"}, {"frequency_cm-1": 284, "symmetry": "A1", "area_percent_of_strongest": "<1", "kinetic_energy_and_motion": "Li 62%, F 28%"}, {"frequency_cm-1": 290, "symmetry": "A1", "area_percent_of_strongest": 1, "kinetic_energy_and_motion": "Li 51%, F 48%"}, {"frequency_cm-1": 291, "symmetry": "B1", "area_percent_of_strongest": "<1", "kinetic_energy_and_motion": "Li 62%, F 35%"}, {"frequency_cm-1": 298, "symmetry": "B2", "area_percent_of_strongest": "<1", "kinetic_energy_and_motion": "F 62%, Li 37%; bends AlF₆ groups"}, {"frequency_cm-1": 301, "symmetry": "A1", "area_percent_of_strongest": "<1", "kinetic_energy_and_motion": "F 66%, Li 31%; bends AlF₆ groups"}, {"frequency_cm-1": 303, "symmetry": "B1", "area_percent_of_strongest": "<1", "kinetic_energy_and_motion": "F 61%, Li 33%; bends AlF₆ groups"}, {"frequency_cm-1": 304, "symmetry": "A2", "area_percent_of_strongest": "<1", "kinetic_energy_and_motion": "F 70%, Li 27%; bends AlF₆ groups"}, {"frequency_cm-1": 308, "symmetry": "A2", "area_percent_of_strongest": "<1", "kinetic_energy_and_motion": "F 50%, Li 49%"}, {"frequency_cm-1": 313, "symmetry": "B2", "area_percent_of_strongest": "<1", "kinetic_energy_and_motion": "F 74%, Li 23%; bends AlF₆ groups"}, {"frequency_cm-1": 316, "symmetry": "A2", "area_percent_of_strongest": "<1", "kinetic_energy_and_motion": "F 59%, Li 29%; bends AlF₆ groups"}, {"frequency_cm-1": 320, "symmetry": "B2", "area_percent_of_strongest": "<1", "kinetic_energy_and_motion": "F 59%, Li 39%; bends AlF₆ groups"}, {"frequency_cm-1": 320, "symmetry": "A1", "area_percent_of_strongest": 2, "kinetic_energy_and_motion": "F 71%, Li 27%; bends AlF₆ groups"}, {"frequency_cm-1": 321, "symmetry": "B1", "area_percent_of_strongest": 1, "kinetic_energy_and_motion": "F 79%, Li 19%; bends AlF₆ groups"}, {"frequency_cm-1": 329, "symmetry": "A1", "area_percent_of_strongest": 1, "kinetic_energy_and_motion": "F 59%, Li 32%; bends AlF₆ groups"}, {"frequency_cm-1": 335, "symmetry": "B2", "area_percent_of_strongest": "<1", "kinetic_energy_and_motion": "Li 53%, F 43%"}, {"frequency_cm-1": 338, "symmetry": "B1", "area_percent_of_strongest": "<1", "kinetic_energy_and_motion": "F 57%, Li 26%, Al 17%; bends AlF₆ groups"}, {"frequency_cm-1": 349, "symmetry": "A1", "area_percent_of_strongest": "<1", "kinetic_energy_and_motion": "F 58%, Li 33%"}, {"frequency_cm-1": 349, "symmetry": "A2", "area_percent_of_strongest": "<1", "kinetic_energy_and_motion": "F 70%, Li 28%; bends AlF₆ groups"}, {"frequency_cm-1": 351, "symmetry": "B2", "area_percent_of_strongest": "<1", "kinetic_energy_and_motion": "F 70%, Li 28%; bends AlF₆ groups"}, {"frequency_cm-1": 360, "symmetry": "B1", "area_percent_of_strongest": "<1", "kinetic_energy_and_motion": "F 71%, Li 23%; bends AlF₆ groups"}, {"frequency_cm-1": 362, "symmetry": "A2", "area_percent_of_strongest": "<1", "kinetic_energy_and_motion": "Li 55%, F 38%"}, {"frequency_cm-1": 363, "symmetry": "A1", "area_percent_of_strongest": 2, "kinetic_energy_and_motion": "F 67%, Li 29%; bends AlF₆ groups"}, {"frequency_cm-1": 364, "symmetry": "B1", "area_percent_of_strongest": 1, "kinetic_energy_and_motion": "F 47%, Li 44%"}, {"frequency_cm-1": 365, "symmetry": "A1", "area_percent_of_strongest": 3, "kinetic_energy_and_motion": "F 73%, Li 24%"}, {"frequency_cm-1": 371, "symmetry": "A2", "area_percent_of_strongest": "<1", "kinetic_energy_and_motion": "Li 54%, F 41%"}, {"frequency_cm-1": 373, "symmetry": "B2", "area_percent_of_strongest": "<1", "kinetic_energy_and_motion": "F 53%, Li 43%"}, {"frequency_cm-1": 374, "symmetry": "B2", "area_percent_of_strongest": "<1", "kinetic_energy_and_motion": "F 70%, Li 23%; bends AlF₆ groups"}, {"frequency_cm-1": 378, "symmetry": "B1", "area_percent_of_strongest": "<1", "kinetic_energy_and_motion": "F 61%, Li 27%; bends AlF₆ groups"}, {"frequency_cm-1": 383, "symmetry": "A1", "area_percent_of_strongest": "<1", "kinetic_energy_and_motion": "F 69%, Li 23%; bends AlF₆ groups"}, {"frequency_cm-1": 385, "symmetry": "B1", "area_percent_of_strongest": "<1", "kinetic_energy_and_motion": "F 61%, Li 33%"}, {"frequency_cm-1": 387, "symmetry": "A1", "area_percent_of_strongest": "<1", "kinetic_energy_and_motion": "F 53%, Li 44%"}, {"frequency_cm-1": 389, "symmetry": "B2", "area_percent_of_strongest": "<1", "kinetic_energy_and_motion": "F 57%, Li 31%"}, {"frequency_cm-1": 391, "symmetry": "A2", "area_percent_of_strongest": "<1", "kinetic_energy_and_motion": "Li 46%, F 46%"}, {"frequency_cm-1": 401, "symmetry": "B1", "area_percent_of_strongest": 2, "kinetic_energy_and_motion": "F 75%, Li 22%"}, {"frequency_cm-1": 407, "symmetry": "B1", "area_percent_of_strongest": 1, "kinetic_energy_and_motion": "F 87%"}, {"frequency_cm-1": 410, "symmetry": "A2", "area_percent_of_strongest": "<1", "kinetic_energy_and_motion": "F 73%, Li 26%"}, {"frequency_cm-1": 413, "symmetry": "B2", "area_percent_of_strongest": 2, "kinetic_energy_and_motion": "F 90%; stretches Al–F antisymmetrically"}, {"frequency_cm-1": 416, "symmetry": "A2", "area_percent_of_strongest": 3, "kinetic_energy_and_motion": "F 68%, Li 26%"}, {"frequency_cm-1": 419, "symmetry": "B2", "area_percent_of_strongest": "<1", "kinetic_energy_and_motion": "F 66%, Li 32%"}, {"frequency_cm-1": 422, "symmetry": "A1", "area_percent_of_strongest": 3, "kinetic_energy_and_motion": "F 82%, Li 18%; stretches Al–F antisymmetrically"}, {"frequency_cm-1": 423, "symmetry": "A1", "area_percent_of_strongest": "<1", "kinetic_energy_and_motion": "F 55%, Li 44%"}, {"frequency_cm-1": 429, "symmetry": "B1", "area_percent_of_strongest": "<1", "kinetic_energy_and_motion": "Li 75%, F 22%"}, {"frequency_cm-1": 429, "symmetry": "A2", "area_percent_of_strongest": "<1", "kinetic_energy_and_motion": "F 64%, Li 35%"}, {"frequency_cm-1": 435, "symmetry": "B2", "area_percent_of_strongest": "<1", "kinetic_energy_and_motion": "F 55%, Li 36%; bends AlF₆ groups"}, {"frequency_cm-1": 445, "symmetry": "A1", "area_percent_of_strongest": "<1", "kinetic_energy_and_motion": "Li 88%"}, {"frequency_cm-1": 446, "symmetry": "A2", "area_percent_of_strongest": "<1", "kinetic_energy_and_motion": "F 79%, Li 19%; stretches Al–F antisymmetrically"}, {"frequency_cm-1": 450, "symmetry": "B2", "area_percent_of_strongest": "<1", "kinetic_energy_and_motion": "F 50%, Li 38%"}, {"frequency_cm-1": 459, "symmetry": "B1", "area_percent_of_strongest": "<1", "kinetic_energy_and_motion": "Li 71%, F 28%"}, {"frequency_cm-1": 463, "symmetry": "B2", "area_percent_of_strongest": "<1", "kinetic_energy_and_motion": "Li 60%, F 39%"}, {"frequency_cm-1": 464, "symmetry": "A1", "area_percent_of_strongest": "<1", "kinetic_energy_and_motion": "F 49%, Li 32%, Al 19%"}, {"frequency_cm-1": 466, "symmetry": "A2", "area_percent_of_strongest": "<1", "kinetic_energy_and_motion": "F 61%, Li 39%"}, {"frequency_cm-1": 475, "symmetry": "B1", "area_percent_of_strongest": "<1", "kinetic_energy_and_motion": "F 62%, Li 34%"}, {"frequency_cm-1": 481, "symmetry": "A1", "area_percent_of_strongest": 6, "kinetic_energy_and_motion": "F 63%, Li 37%"}, {"frequency_cm-1": 486, "symmetry": "A2", "area_percent_of_strongest": "<1", "kinetic_energy_and_motion": "Li 61%, F 37%"}, {"frequency_cm-1": 488, "symmetry": "B2", "area_percent_of_strongest": "<1", "kinetic_energy_and_motion": "Li 63%, F 34%"}, {"frequency_cm-1": 499, "symmetry": "B2", "area_percent_of_strongest": "<1", "kinetic_energy_and_motion": "F 53%, Li 42%"}, {"frequency_cm-1": 509, "symmetry": "A2", "area_percent_of_strongest": "<1", "kinetic_energy_and_motion": "Li 55%, F 40%"}, {"frequency_cm-1": 509, "symmetry": "B1", "area_percent_of_strongest": "<1", "kinetic_energy_and_motion": "F 71%, Li 26%; stretches Al–F"}, {"frequency_cm-1": 520, "symmetry": "A1", "area_percent_of_strongest": "<1", "kinetic_energy_and_motion": "Li 53%, F 32%"}, {"frequency_cm-1": 547, "symmetry": "B1", "area_percent_of_strongest": "<1", "kinetic_energy_and_motion": "Li 49%, F 42%"}, {"frequency_cm-1": 560, "symmetry": "A1", "area_percent_of_strongest": 100, "kinetic_energy_and_motion": "F 94%; stretches Al–F symmetrically"}, {"frequency_cm-1": 570, "symmetry": "B2", "area_percent_of_strongest": "<1", "kinetic_energy_and_motion": "Al 53%, F 43%; stretches Al–F antisymmetrically"}, {"frequency_cm-1": 574, "symmetry": "B1", "area_percent_of_strongest": "<1", "kinetic_energy_and_motion": "F 48%, Al 40%; stretches Al–F antisymmetrically"}, {"frequency_cm-1": 585, "symmetry": "B2", "area_percent_of_strongest": "<1", "kinetic_energy_and_motion": "F 51%, Al 26%, Li 23%; stretches Al–F"}, {"frequency_cm-1": 588, "symmetry": "A2", "area_percent_of_strongest": "<1", "kinetic_energy_and_motion": "F 53%, Al 26%, Li 21%; stretches Al–F"}, {"frequency_cm-1": 597, "symmetry": "A1", "area_percent_of_strongest": "<1", "kinetic_energy_and_motion": "Al 45%, F 37%, Li 19%; stretches Al–F antisymmetrically"}, {"frequency_cm-1": 604, "symmetry": "B1", "area_percent_of_strongest": "<1", "kinetic_energy_and_motion": "F 49%, Li 34%, Al 18%; stretches Al–F"}, {"frequency_cm-1": 616, "symmetry": "A2", "area_percent_of_strongest": "<1", "kinetic_energy_and_motion": "F 43%, Al 38%, Li 18%; stretches Al–F antisymmetrically"}, {"frequency_cm-1": 617, "symmetry": "B1", "area_percent_of_strongest": "<1", "kinetic_energy_and_motion": "F 47%, Al 40%; stretches Al–F antisymmetrically"}, {"frequency_cm-1": 617, "symmetry": "A1", "area_percent_of_strongest": "<1", "kinetic_energy_and_motion": "Al 52%, F 34%; stretches Al–F antisymmetrically"}, {"frequency_cm-1": 621, "symmetry": "B2", "area_percent_of_strongest": "<1", "kinetic_energy_and_motion": "F 46%, Al 41%; stretches Al–F antisymmetrically"}, {"frequency_cm-1": 627, "symmetry": "A1", "area_percent_of_strongest": "<1", "kinetic_energy_and_motion": "Al 54%, F 32%; stretches Al–F antisymmetrically"}, {"frequency_cm-1": 641, "symmetry": "B1", "area_percent_of_strongest": "<1", "kinetic_energy_and_motion": "Al 55%, F 24%, Li 21%; stretches Al–F antisymmetrically"}, {"frequency_cm-1": 687, "symmetry": "A2", "area_percent_of_strongest": "<1", "kinetic_energy_and_motion": "Al 56%, F 36%; stretches Al–F antisymmetrically"}, {"frequency_cm-1": 693, "symmetry": "A2", "area_percent_of_strongest": "<1", "kinetic_energy_and_motion": "Al 44%, F 34%, Li 22%; stretches Al–F antisymmetrically"}, {"frequency_cm-1": 694, "symmetry": "B2", "area_percent_of_strongest": "<1", "kinetic_energy_and_motion": "Al 40%, F 35%, Li 25%; stretches Al–F antisymmetrically"}], "optical_modes_by_where_symmetry_allows_them": {"Raman": "30A2", "Raman and infrared": "29A1 + 29B1 + 29B2"}, "mean_electronic_permittivity": 1.93}, "ground_state": {"method": "r²SCAN", "program": "dft", "energy_above_hull_meV_per_atom": 0, "magnetic_order": "none"}, "notes_on_the_results": {"notes": ["In the vibration at 560 cm⁻¹, with the largest move of an atom taken as 0.1 Å, the first-order changes of length include +0.07 to +0.10 Å for Al–F (1.79 to 1.84 Å long, and changing most at 1.80) and −0.13 to +0.03 Å for Li–F (1.86 to 2.17 Å long, and changing most at 1.88).", "For the three strongest lines, the sites with at least 15% of the kinetic energy are: F2 (21%), F5 (17%) and F6 (17%) in the A1 line at 560 cm⁻¹; F4 (30%) and Li1 (26%) in the A1 line at 481 cm⁻¹; F3 (28%) and F5 (18%) in the A1 line at 138 cm⁻¹. An element's sites are numbered in the structure's order.", "Polar modes are given at their transverse frequencies, with only the Raman area that is scattered within about 15 cm⁻¹ of those. Their longitudinal and oblique waves scatter at other frequencies, up to 737 cm⁻¹, and are left out of the lines, the total and the shares."]}, "run_times": {"this_property": ["r²SCAN DFPT Γ-point phonons, permittivity and Born charges with their ground state (40 atoms, 45 k-points, further k-points of its own for the field's response): 2.6 min on 16 vCPUs (AMD EPYC).", "r²SCAN DFPT Raman tensors and χ⁽²⁾ with their ground state (40 atoms, 16 k-points, 36-point k-mesh for the density and further k-points of its own for the field's response): 82 s on 16 vCPUs (Intel Xeon).", "Together these used 63 vCPU-minutes."]}}